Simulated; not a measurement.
{"film": "amorphous In–Ga–Zn oxide (In:Ga:Zn = 2:2:1)", "defect": "one added F", "series": "Added F atoms in amorphous In–Ga–Zn oxide (In:Ga:Zn = 2:2:1), from site to site", "method": "Plane-wave PAW DFT in our DFT code, at the one k-point (¼, ¼, ¼) and at the film's own fixed lattice. r²SCAN found the structures, with the middle of a smooth cutoff at 330 eV in the searches and then at 540 eV. HSE06, DD-PBE0 and HISS are single points at those structures, at 510 eV. DD-PBE0 has 1/ε∞ = 0.278 of exact exchange, by the film's calculated ε∞, and HISS is a double range-separated hybrid. An even number of electrons was relaxed without spin, and then tested for a lower magnetic state in r²SCAN, but not in the hybrids. \"HSE06, relaxed\" is no single point, but has each structure converged again in HSE06. At each charge DFT relaxed starting structures about the site. Where a first round of those gave a form of the wanted sort, with an even number of electrons, a learned potential proposed more. The lowest form of that sort was taken, which needn't be the lowest in the cell. Where hops were searched, it then settled, step by step, into any lower minimum that it reaches with its charge kept, either over less than 0.2 eV or, if that minimum is no hop away, by a way no higher than its lowest hop. The film wasn't annealed about it. Only the ion F⁻ was searched, between the film's atoms or in the place of an O that it pushes out. The first starts lay within about 3.5 Å of the chosen O, and were followed wherever they relaxed to. A formation energy has the Fermi level at the same method's conduction edge, counts F from ½F₂ at rest, and has Kumagai and Oba's correction for a charge's images. The edges are from a 2×2×2 mesh through Γ. Electrons that spread over more than a quarter of the atoms are the band's, and give no value. Atoms' charges and spins, lengths and harmonic wavenumbers are r²SCAN's, the last with all but the defect's own atoms held. A free energy adds the ideal gases, those atoms' modes and an O₂'s spin states, less the chosen O's three modes for each O of the film that those atoms include or replace, and no other change in the film's vibrations or edges. To see whether the glass itself had relaxed, each of r²SCAN's forms was undone and relaxed, which can miss a gain. A form one hop away wasn't, and may include one. It's the end of a hop that was recorded, and others may end lower. In, Ga and Zn count as bonded to O, F or N within 2.65, 2.35 and 2.5 Å, and to Cl within 0.35 more. Two anions are bonded within 2.1 Å, or 2.3 with Cl. A metal's count of O leaves out an added O₂. Its bond to O is broken or made if it passes that length by 0.15 Å on both sides. Coordinates are in Å from the middle of the defect's anions, or from the O that has most of a lone hole, as are a form's distances to the chosen site and to other forms. The film's change leaves out any atom that is added or taken out, with its bonds.", "film's_making": "The film is modelled by 8 cubic, periodic and stoichiometric cells of 168 atoms, with no surface and no hydrogen of their own. A learned potential cooled each from a melt, at 10 K/ps from 1,900 to 700 K, at no pressure. r²SCAN relaxed the cells to zero pressure, though a cube keeps a shear stress of about 1 GPa, and aged them: it put a vacancy (neutral, and +2) or a proton at each O, or a hydride beside each metal atom, relaxed, undid that and relaxed again, and kept any form that was over 0.04 eV lower with no O–O or metal–metal bond. A wider search can still find lower ones. A sputtered or ALD film isn't made so, and its structure may differ.", "known_errors": "At 30 sites of ten such defects in three compositions, r²SCAN's search was repeated with up to twice the starts and other random shakes. Of their 55 forms, 51 kept their energy within 0.05 eV. The other four differed by 0.3 to 0.5 eV (20 to 35% of r²SCAN's mean gap), two each way, so a search can miss a lower form. In cells four times as large, relaxed again in r²SCAN at the lower cutoff and with no new search, 55 formation energies moved by 0.13 eV, and 39 levels by 0.12 (root mean squares; both about 9% of that gap). Those of charged added O, of two holes and of two trapped electrons moved by up to 0.5. At the same structures, 16 r²SCAN levels differed in VASP by 0.04 eV, and 47 formation energies by 0.08 (root mean squares; 3 and 6% of that gap).", "lab_check": "No energy or level of this defect in an amorphous film was compared with a measurement, so those and their trends with composition are unchecked. In crystals, the enthalpies of making ZnF₂ and GaF₃ from their metals' oxides and F₂, with O₂ given off, were compared with measured ones, at 298 K and with r²SCAN's harmonic modes. HSE06's were 2.5% off (0.05 eV for each F; a root mean square), within our bar of 0.2 eV, r²SCAN's and DD-PBE0's 3%, and HISS's 6%. HSE06's gap of amorphous InGaZnO₄ is 21% under measured ones, and DD-PBE0's and HISS's are 8 to 9% over.", "cell": {"atoms": "In28 Ga28 Zn14 O98", "side_Å": 12.98, "film's_density_g/cm³": 5.88}, "site": "cell 8, site 84, an O that was chosen at random, apart from its cell's others", "cell's_gap_eV": {"r²SCAN": 1.27, "HSE06": 2.41, "DD-PBE0": 3.39, "HISS": 3.33, "HSE06, relaxed": 2.46}, "calculated_static_permittivity_in_the_correction": 12.5, "charges": [{"charge": "−1", "starting_structures": "45", "it_is": "a fluoride ion", "its_anions": [{"atom": "F", "its_metals_(and_how_many_O_each_has)": "In at 2.19 Å (5 O), Ga at 2.21 Å (4 O), In at 2.21 Å (5 O)", "Bader_charge_e": -0.81}], "from_the_chosen_site_Å": 4.83, "film's_change": {"furthest_move": "O by 1.00 Å", "move_over_0.5_Å": "2 O", "bonds_broken": "1 In–O", "bonds_made": "1 Zn–O"}, "atoms_within_3.5_Å_xyz": "F 0.00 0.00 0.00; In -0.17 1.54 -1.55; Ga -0.26 -1.90 1.10; In -0.21 1.40 1.70; O 1.29 -2.18 0.08; O -0.56 -0.68 2.45; O -1.44 2.18 0.23; Zn 1.41 -1.47 -1.74; O 1.22 2.40 -0.08; O 1.68 0.53 -2.09; O -1.80 -2.08 0.07; O -0.27 -1.60 -2.70; O -2.19 1.27 -2.16; In 3.00 1.48 -0.70", "its_own_atoms'_wavenumbers_cm⁻¹": [393, 322, 186], "formation_energy_eV": {"r²SCAN": -3.06, "HSE06": -3.02, "DD-PBE0": -3.49, "HISS": -3.66, "HSE06, relaxed": -3.04}, "of_which_the_images'_correction_in_r²SCAN_eV": 0.1, "to_add_for_a_free_energy_eV": {"against": "1 bar of F₂", "100 °C": 0.33}}], "note_on_the_runs": "A run of rough relaxations has up to four, with the time of all and the steps of the longest.", "run_times": ["rough r²SCAN relaxations of a search, in our DFT code, 13 runs (168 to 169 atoms): 257 to 2,726 s each on 4 vCPUs (AMD EPYC, Intel Xeon).", "relaxations with a learned potential, and not DFT (169 atoms): 8 s on one shared H100.", "r²SCAN relaxation and single point, in our DFT code, 2 runs (168 to 169 atoms): 204 to 985 s each on 8 vCPUs (AMD EPYC, Intel Xeon).", "single points in HSE06, DD-PBE0, HISS, with the search for lower states, in our DFT code (169 atoms): 44 s on one H100.", "HSE06 relaxation and single point, in our DFT code (169 atoms): 27 s on one H100.", "r²SCAN force constants by finite differences, in our DFT code, 2 runs (168 to 169 atoms): 296 to 343 s each on 8 vCPUs (AMD EPYC, Intel Xeon).", "the molecule F₂ in each method, with its modes, in our DFT code (2 atoms): 147 s on 8 vCPUs (AMD EPYC).", "rough r²SCAN relaxations of a search, in our DFT code (168 atoms): 38 s on 8 vCPUs (AMD EPYC).", "single points in HSE06, DD-PBE0, HISS, with the search for lower states, in our DFT code (168 atoms): 41 s on one H200.", "HSE06 relaxation and single point, in our DFT code (168 atoms): 28 s on one H200.", "single points in r²SCAN, HSE06, DD-PBE0, HISS, with the search for lower states, in our DFT code (168 atoms): 121 s on one H200.", "single points in HSE06, with the search for lower states, in our DFT code (168 atoms): 41 s on one H200."]}